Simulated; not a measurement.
{"formula": "Ti2AlN", "space_group": "P6_3/mmc", "property": "the elastic constants, and the bulk, shear and Young's moduli", "method": {"name": "small strains, starting from the crystal as relaxed in PBEsol", "program": "our DFT code", "run_in": "PBEsol", "as_run": ["Our DFT code strained the relaxed crystal, in PBEsol."], "in_general": "The cell is strained slightly along each independent direction, its atoms are relaxed, and the elastic constants are read from the stresses, in the ground state's own method and magnetic order. The moduli are Hill's means for a dense polycrystal at 0 K. They say how a perfect crystal gives at first, and nothing of when it yields or breaks. Our DFT code, VASP or ABINIT gives the forces and stresses, and our own scripts fit the constants to them. Outside our DFT code they also relax the atoms, and they correct VASP's stress for its cutoff."}, "notes": ["Our DFT code strained the relaxed crystal, in PBEsol."], "structure": {"cell": {"a": 2.963, "c": 13.533}, "sites": [["Ti", "4f", "1/3", "2/3", 0.5851], ["Al", "2c", "1/3", "2/3", 0.25], ["N", "2a", 0, 0, 0]], "relaxed_in": "PBEsol", "starting_structure": "a calculated one from the Materials Project"}, "values": {"bulk_modulus_in_GPa": 166, "shear_modulus_in_GPa": 125, "Young's_modulus_in_GPa": 300}, "notes_on_the_results": {"notes": ["Elastic constants in GPa (atoms relaxed under strains of about 2%, x along a and y in the plane of a and b): C₁₁ = 330, C₁₂ = 73.5, C₁₃ = 96.5, C₃₃ = 301, C₄₄ = 134.", "A polycrystal, by Hill's mean: bulk modulus 166 GPa, shear modulus 125 GPa, Young's modulus 300 GPa, Poisson's ratio 0.20."]}, "run_times": {"this_calculation": ["Our DFT code, PBEsol relaxation in a fixed cell for the elastic constants, 4 runs (8 atoms, 2,645 k-points): from 6 s (3 steps) to 68 s (4 steps) on 16 vCPUs, summing to 1.9 min."]}}